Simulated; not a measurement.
{"formula": "C10H12N4O3", "space_group": "P2_1", "property": "electric field gradients and quadrupole couplings", "method": {"name": "r²SCAN+rVV10", "program": "dft", "known_error": "In our tests on 74 crystals, 83 quadrupole couplings of various elements lay typically 10% from the measured ones, and within 25% four times in five, though small ones can be far off."}, "notes": ["The gradients are for atoms at rest. Vzz is the tensor's principal value of largest size. A coupling is the size of eQVzz/h, for the isotope's tabulated quadrupole moment Q (Stone, IAEA, INDC(NDS)-0833, 2021). A site's number counts its element's sites in the structure's order.", "Our tests had no ²H, and no ¹⁴N in a molecule. Where water or a CH₃, NH₃ or NH₄ group turns, a measured coupling is an average, and can be far smaller.", "The remaining notes are on the crystal's structure and ground state.", "In a crystal of molecules, the gap in r²SCAN+rVV10 was typically 35 to 45% narrower than by G₀W₀ in our tests."], "caution": "Some of these results are doubtful; see the notes after them.", "structure": {"cell": {"a": 4.86, "b": 12.73, "c": 8.036, "beta": 104.35}, "sites": [["C", "2a", 0.0291, 0, 0.3796], ["C", "2a", 0.044, 0.3957, 0.5489], ["C", "2a", 0.0946, 0.0691, 0.5403], ["C", "2a", 0.0955, 0.4106, 0.1265], ["C", "2a", 0.1525, 0.8956, 0.6327], ["C", "2a", 0.1672, 0.615, 0.4174], ["C", "2a", 0.2166, 0.2408, 0.1368], ["C", "2a", 0.2455, 0.3374, 0.0522], ["C", "2a", 0.4139, 0.3347, 0.9344], ["C", "2a", 0.4802, 0.1575, 0.9871], ["H", "2a", 0.0053, 0.329, 0.625], ["H", "2a", 0.0519, 0.4937, 0.1091], ["H", "2a", 0.1487, 0.5324, 0.7187], ["H", "2a", 0.2443, 0.1318, 0.5336], ["H", "2a", 0.241, 0.7018, 0.2261], ["H", "2a", 0.2661, 0.395, 0.5433], ["H", "2a", 0.2663, 0.669, 0.5222], ["H", "2a", 0.2937, 0.0448, 0.2431], ["H", "2a", 0.3369, 0.8442, 0.6451], ["H", "2a", 0.3215, 0.5528, 0.413], ["H", "2a", 0.4628, 0.4033, 0.8666], ["H", "2a", 0.4256, 0.586, 0.0472], ["O", "2a", 0.0798, 0.6672, 0.2579], ["O", "2a", 0.2416, 0.9984, 0.6755], ["O", "2a", 0.2709, 0.9838, 0.3145], ["N", "2a", -0.0018, 0.3556, 0.242], ["N", "2a", 0.0648, 0.2526, 0.2533], ["N", "2a", 0.3351, 0.15, 0.1045], ["N", "2a", 0.4722, 0.7447, 0.0975]], "relaxed_in": "r²SCAN+rVV10", "starting_structure": "a measured one from the Crystallography Open Database"}, "values": {"sites": {"C1": {"Vzz_1e21_V_per_m2": 2.96, "asymmetry": 0.3}, "C2": {"Vzz_1e21_V_per_m2": 1.4, "asymmetry": 0.73}, "C3": {"Vzz_1e21_V_per_m2": 4.56, "asymmetry": 0.06}, "C4": {"Vzz_1e21_V_per_m2": -2.44, "asymmetry": 0.12}, "C5": {"Vzz_1e21_V_per_m2": -3.63, "asymmetry": 0.75}, "C6": {"Vzz_1e21_V_per_m2": 3.28, "asymmetry": 0.17}, "C7": {"Vzz_1e21_V_per_m2": 1.96, "asymmetry": 0.45}, "C8": {"Vzz_1e21_V_per_m2": 1.57, "asymmetry": 0.47}, "C9": {"Vzz_1e21_V_per_m2": 3.88, "asymmetry": 0.46}, "C10": {"Vzz_1e21_V_per_m2": 3.02, "asymmetry": 0.77}, "H1": {"Vzz_1e21_V_per_m2": 2.65, "asymmetry": 0.04, "isotope": "2H", "quadrupole_coupling_size_MHz": 0.183, "highest_NQR_line_MHz": 0.139}, "H2": {"Vzz_1e21_V_per_m2": 2.77, "asymmetry": 0.08, "isotope": "2H", "quadrupole_coupling_size_MHz": 0.192, "highest_NQR_line_MHz": 0.148}, "H3": {"Vzz_1e21_V_per_m2": 2.65, "asymmetry": 0.06, "isotope": "2H", "quadrupole_coupling_size_MHz": 0.183, "highest_NQR_line_MHz": 0.14}, "H4": {"Vzz_1e21_V_per_m2": 2.71, "asymmetry": 0.05, "isotope": "2H", "quadrupole_coupling_size_MHz": 0.187, "highest_NQR_line_MHz": 0.143}, "H5": {"Vzz_1e21_V_per_m2": 3.12, "asymmetry": 0.14, "isotope": "2H", "quadrupole_coupling_size_MHz": 0.216, "highest_NQR_line_MHz": 0.169}, "H6": {"Vzz_1e21_V_per_m2": 2.69, "asymmetry": 0.03, "isotope": "2H", "quadrupole_coupling_size_MHz": 0.186, "highest_NQR_line_MHz": 0.141}, "H7": {"Vzz_1e21_V_per_m2": 2.62, "asymmetry": 0.07, "isotope": "2H", "quadrupole_coupling_size_MHz": 0.181, "highest_NQR_line_MHz": 0.139}, "H8": {"Vzz_1e21_V_per_m2": 3.06, "asymmetry": 0.19, "isotope": "2H", "quadrupole_coupling_size_MHz": 0.212, "highest_NQR_line_MHz": 0.169}, "H9": {"Vzz_1e21_V_per_m2": 2.62, "asymmetry": 0.05, "isotope": "2H", "quadrupole_coupling_size_MHz": 0.181, "highest_NQR_line_MHz": 0.138}, "H10": {"Vzz_1e21_V_per_m2": 2.57, "asymmetry": 0.05, "isotope": "2H", "quadrupole_coupling_size_MHz": 0.178, "highest_NQR_line_MHz": 0.135}, "H11": {"Vzz_1e21_V_per_m2": 2.74, "asymmetry": 0.04, "isotope": "2H", "quadrupole_coupling_size_MHz": 0.189, "highest_NQR_line_MHz": 0.144}, "H12": {"Vzz_1e21_V_per_m2": 2.82, "asymmetry": 0.1, "isotope": "2H", "quadrupole_coupling_size_MHz": 0.195, "highest_NQR_line_MHz": 0.151}, "O1": {"Vzz_1e21_V_per_m2": 16.3, "asymmetry": 0.95, "isotope": "17O", "quadrupole_coupling_size_MHz": 10.1, "highest_NQR_line_MHz": 2.69}, "O2": {"Vzz_1e21_V_per_m2": 18.1, "asymmetry": 0.95, "isotope": "17O", "quadrupole_coupling_size_MHz": 11.2, "highest_NQR_line_MHz": 3.0}, "O3": {"Vzz_1e21_V_per_m2": 16.0, "asymmetry": 0.98, "isotope": "17O", "quadrupole_coupling_size_MHz": 9.93, "highest_NQR_line_MHz": 2.63}, "N1": {"Vzz_1e21_V_per_m2": -3.82, "asymmetry": 0.95, "Vzz_axis": "at 88° to its shortest bond (to C)", "isotope": "14N", "quadrupole_coupling_size_MHz": 1.89, "highest_NQR_line_MHz": 1.87}, "N2": {"Vzz_1e21_V_per_m2": 8.51, "asymmetry": 0.79, "Vzz_axis": "at 57° to its shortest bond (to C)", "isotope": "14N", "quadrupole_coupling_size_MHz": 4.21, "highest_NQR_line_MHz": 3.98}, "N3": {"Vzz_1e21_V_per_m2": -7.43, "asymmetry": 0.05, "Vzz_axis": "at 55° to its shortest bond (to C)", "isotope": "14N", "quadrupole_coupling_size_MHz": 3.67, "highest_NQR_line_MHz": 2.8}, "N4": {"Vzz_1e21_V_per_m2": -8.22, "asymmetry": 0.07, "Vzz_axis": "at 58° to its shortest bond (to C)", "isotope": "14N", "quadrupole_coupling_size_MHz": 4.06, "highest_NQR_line_MHz": 3.12}}}, "ground_state": {"method": "r²SCAN+rVV10", "program": "dft", "energy_above_hull_meV_per_atom": 265, "magnetic_order": "none"}, "notes_on_the_results": {"notes": ["By Löwdin's projections, N2's p orbital along the axis of Vzz holds 0.98 electrons, and the two across it 1.42 each on average; N3's p orbital along the axis of Vzz holds 1.56 electrons, and the two across it 1.18 each on average; N4's p orbital along the axis of Vzz holds 1.57 electrons, and the two across it 1.17 each on average. These counts move charge from anions to cations, so they compare only between sites with like neighbours, and to about 0.03 electron. In our tests such counts followed large changes of a gradient, but not always those of about 10%.", "Where the asymmetry is near 1, Vzz's sign and axis say little.", "The remaining notes are on the crystal's structure and ground state.", "Its volume ends 7% smaller than in the measured structure from which it began. The calculation leaves out thermal and zero-point expansion."]}, "run_times": {"this_property": ["r²SCAN+rVV10 single point with electric field gradients (58 atoms, 105 k-points): 32 s on 16 vCPUs (Intel Xeon).", "r²SCAN+rVV10 single point (58 atoms, 105 k-points): 56 s on 16 vCPUs (Intel Xeon).", "Together these used 23 vCPU-minutes."]}}